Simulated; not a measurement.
{"formula": "CrTc2O8", "space_group": "C2/m", "property": "band gap", "method": {"name": "HSE06, without phonons or spin–orbit coupling", "program": "dft", "known_error": "In our tests HSE06 left no gap in two magnets that are measured to have one of about 1 eV or more."}, "notes": ["The calculation keeps the crystal's symmetry, so it could miss a gap that needs orbitals or charges to order, or atoms to pair.", "Spin–orbit coupling, which is left out, can open a gap in a partly filled 4d or 5d shell.", "The remaining notes are on the crystal's structure and ground state.", "Without a U, r²SCAN+rVV10 can turn an insulating oxide or halide with moments into a metal.", "r²SCAN+rVV10 can give a metal moments that are too large, or that the real one lacks, and can choose the wrong order."], "caution": "The crystal's structure or ground state is in some doubt; see the notes after the results.", "values": {"band_gap_eV": 0.0}, "structure": {"cell": {"a": 9.36, "b": 5.662, "c": 5.556, "beta": 90.13}, "sites": [["Cr", "2a", 0, 0, 0], ["Tc", "4i", 0.3249, 0, 0.2942], ["O", "4i", 0.1389, 0, 0.2619], ["O", "4i", 0.3613, 0, 0.5928], ["O", "8j", 0.1083, 0.2441, 0.8411]], "relaxed_in": "r²SCAN+rVV10", "starting_structure": "a guess, made by putting other elements into another crystal's structure, and relaxing or resizing it with learned potentials"}, "ground_state": {"method": "r²SCAN+rVV10", "program": "dft", "energy_above_hull_meV_per_atom": 40, "band_gap_eV": 0.0, "magnetic_order": "antiferromagnetic"}, "notes_on_the_results": {"notes": ["The remaining notes are on the crystal's structure and ground state.", "The crystal's relaxation began in space group P-3m1 with 11 atoms in the primitive cell, and didn't keep that symmetry.", "Against the structure on which the magnetic orders were first compared, the lowest one's relaxation strains the crystal by up to 3.3% and shifts atoms by up to 0.12 Å.", "The ground state's Fermi level lies about 0.7 eV above a gap of about 0.9 eV, with 2 electrons between them for every 22 atoms."]}, "run_times": {"this_property": ["HSE06 single point with band energies (22 atoms, 60 k-points, bands at 10 k-points, spin-polarised): 72 s on 16 vCPUs (AMD EPYC).", "HSE06 single point with band energies (22 atoms, 60 k-points, bands at 10 k-points, spin-polarised): 54 s on 32 vCPUs (AMD EPYC).", "PBEsol+U single point, 2 runs (22 atoms, 12 k-points, spin-polarised): 6 to 10 s each on 4 vCPUs (AMD EPYC).", "PBEsol+U search for the lowest filling of the orbitals (22 atoms, 12 k-points, spin-polarised, light settings): 57 s on 4 vCPUs (AMD EPYC).", "Together these used 53 vCPU-minutes."]}}